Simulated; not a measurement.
{"material": "amorphous SiO₂/largely crystalline HfO₂ with an oxide layer of 75% Ta and 25% Lu", "family": "dipole layers between amorphous silica and largely crystalline hafnia", "design": {"dopant": "Lu", "codopant": "Ta", "share": 75}, "added_cations_1e14_per_cm2": {"Lu": 1.81, "Ta": 5.44}, "method": "Learned potentials made this structure. NEP89 quenched the two films, and PET-MAD relaxed them, and then, with every mass set to 25 u, melted the middle of the stack at 5000 K, held it at 3200 K for 4.5 ps, cooled it to 1400 K in 9 ps and then to 100 K, and relaxed it. r²SCAN at 500 eV (PAW, Γ point, dipole correction) then relaxed it for up to 12 steps, towards 0.12 eV/Å. Atoms tagged 0 stayed where the potentials put them, and those tagged 2 moved as one body. The undoped stacks' and crystalline oxides' values were calculated beforehand in the DFT code, with the same PAW files. A threshold shift is the vacuum step of a blank, which is the same stack with a layer of HfO₂, less this stack's.", "check_against_measurements": "This method missed its check: for six elements, differences between mean shifts were 0.32 V off, where 0.25 was allowed and predicting no change gives 0.44. That supports a large change's direction, and not its size. The other quantities are unchecked. No measured shift was compared for Lu.", "limits": "There is no silicon channel, gate metal or fixed charge, and the layer was put at the interface by hand. The potentials have no explicit long-range electrostatics. PET-MAD's energies favour large dipoles more than r²SCAN's do, so it probably exaggerates differences between layers. The slab's free faces can set its gap. The melt's height is fixed by an assumed volume for each oxide, which the added thickness mostly repeats.", "note": "This is one small glass. Its step scatters from glass to glass by 0.6 to 1.2 V, depending on the layer, so only the mean of many is a prediction. A state's shares are as the DFT code divides it among the atoms, and another division would give other shares.", "zero_of_the_shifts": "The blank only adds HfO₂ to HfO₂, which should shift nothing, yet its vacuum step lies 0.26 ± 0.05 V from that of the stack with no layer, for an unknown cause. So the zero of these shifts is unsure by about that much, and those from the blank were mostly more negative than the measured ones.", "threshold_shift_of_all_cells_V": {"mean": 0.035, "standard_error": 0.078, "cells": 127, "mean_from_the_stack_with_no_layer": 0.296}, "r2SCAN": {"vacuum_step_hafnia_less_silica_eV": -1.905, "slab_gap_eV": 3.595, "highest_filled_state_shares": {"O": 0.84, "Si": 0.02, "Hf": 0.02, "Ta": 0.01, "Lu": 0.11}, "lowest_empty_state_shares": {"O": 0.34, "Si": 0.0, "Hf": 0.08, "Ta": 0.57, "Lu": 0.01}, "threshold_shift_V": 1.109, "largest_force_left_eV_per_angstrom": 0.086, "dopants": {"Lu": {"effective_coordination_number": 4.7, "oxygen_bond_angstrom": 2.174, "share_of_its_oxygens_on_Si": 0.33, "share_of_its_oxygens_on_Hf": 0.33}, "Ta": {"effective_coordination_number": 4.99, "oxygen_bond_angstrom": 1.946, "share_of_its_oxygens_on_Si": 0.19, "share_of_its_oxygens_on_Hf": 0.62}}, "Si_O_Si_bridges": 43, "oxygens_on_one_Si": 10, "O_O_bonds": 0}, "structure_from_the_learned_potentials": {"cell_angstrom": [10.5, 10.5, 29.0], "elements": "O Si O O Si O O O Si O O O Si Si O O Si O O Si Si Si O O O O O O O Si Si O O Si O Si Si O Si O O O O O O O Si O O Si O Si O Si O Si O O O Si O O O Si O O Si Si O O O O O O Hf O O Hf O Hf O Hf O O Hf O O O O O O Hf O O Hf Hf O O Hf O Hf O O O O O O Hf Hf Hf O Hf O Hf Hf O Hf O O O O Hf O O O Hf Hf O O Hf O O O Hf O O Hf O O O Hf O O O Ta O O Ta Ta O O O O O Ta Lu Ta O O O O O O O O O Lu O O Ta", "tags": "11101001111001111000000001101101110011010000100011111010011010010000101122212222121121212211212111112211211111222112112211221221122212111222122111111111111111111111111111", "positions_angstrom": [[2.934, 7.217, 12.181], [3.226, 1.903, 15.684], [5.976, 6.162, 8.875], [5.727, 4.44, 7.088], [7.052, 8.313, 11.594], [9.86, 3.636, 5.688], [4.069, 10.345, 7.427], [7.587, 7.838, 10.137], [0.557, 1.453, 11.744], [6.832, 3.75, 9.38], [0.118, 7.719, 11.832], [3.89, 1.062, 5.084], [5.192, 7.603, 5.872], [6.309, 0.724, 11.956], [0.79, 5.654, 10.214], [3.188, 5.776, 8.896], [1.69, 6.414, 9.064], [2.062, 2.992, 5.437], [9.553, 6.292, 5.846], [6.739, 4.906, 8.246], [4.602, 10.347, 5.881], [10.162, 10.208, 6.314], [0.714, 2.523, 7.624], [4.682, 3.587, 5.0], [3.867, 2.398, 7.343], [0.002, 10.482, 12.251], [4.763, 1.227, 11.975], [0.279, 1.008, 5.517], [8.699, 2.017, 8.797], [8.511, 8.66, 9.12], [3.622, 2.554, 5.723], [1.91, 7.896, 9.72], [7.222, 1.644, 10.973], [9.796, 9.126, 11.686], [6.201, 0.14, 6.049], [4.479, 6.776, 8.716], [3.1, 8.133, 10.872], [0.426, 1.585, 10.126], [4.22, 1.172, 8.369], [3.347, 1.17, 9.701], [7.399, 4.626, 5.112], [4.439, 8.884, 5.174], [8.222, 4.952, 7.559], [5.248, 6.187, 5.078], [5.838, 1.401, 8.771], [1.017, 6.368, 7.554], [5.783, 4.693, 5.495], [9.318, 7.638, 8.182], [0.902, 5.412, 13.018], [0.193, 6.105, 11.658], [3.101, 9.677, 11.351], [3.374, 0.755, 11.283], [8.4, 8.818, 12.46], [8.778, 4.847, 6.012], [6.223, 9.704, 11.44], [7.301, 9.563, 6.552], [8.658, 9.953, 5.773], [10.351, 2.697, 12.529], [6.332, 7.116, 12.295], [10.303, 7.266, 6.938], [7.029, 0.797, 13.442], [10.142, 0.188, 7.868], [4.367, 7.405, 7.243], [7.169, 2.161, 9.415], [7.586, 9.566, 8.154], [0.325, 8.695, 6.284], [10.347, 1.604, 8.636], [0.586, 2.57, 6.009], [9.277, 5.31, 11.943], [6.732, 8.081, 6.149], [9.511, 9.468, 10.12], [4.418, 7.849, 9.938], [8.719, 9.464, 21.986], [5.22, 6.741, 22.185], [1.72, 8.215, 23.571], [1.474, 2.895, 18.653], [3.461, 1.819, 23.994], [10.466, 0.379, 22.464], [5.213, 4.212, 21.988], [10.466, 5.628, 22.471], [8.208, 5.158, 14.423], [5.222, 8.214, 23.575], [1.918, 5.62, 18.263], [4.799, 0.113, 18.275], [6.967, 0.377, 22.472], [0.004, 5.168, 20.325], [6.965, 1.817, 24.0], [8.853, 2.488, 19.704], [10.47, 9.51, 23.938], [1.717, 6.74, 22.183], [1.64, 2.293, 15.784], [8.752, 4.45, 19.674], [1.716, 1.491, 22.179], [3.553, 0.337, 15.567], [8.714, 2.964, 23.575], [1.507, 9.39, 19.757], [3.451, 0.055, 20.365], [3.554, 5.54, 20.304], [8.405, 4.042, 16.289], [7.961, 5.278, 17.91], [1.714, 2.963, 23.572], [6.973, 9.51, 23.948], [9.927, 3.748, 17.744], [3.768, 2.553, 17.132], [3.469, 7.071, 23.994], [3.694, 7.864, 16.849], [6.055, 2.493, 19.009], [5.228, 4.122, 19.791], [10.127, 1.599, 18.543], [4.935, 9.492, 16.195], [10.466, 1.816, 23.996], [3.467, 5.628, 22.469], [8.718, 6.741, 22.184], [3.266, 1.515, 18.816], [1.879, 4.412, 19.927], [8.716, 1.494, 22.182], [1.281, 4.017, 16.749], [0.05, 8.192, 20.212], [3.472, 9.513, 23.946], [10.471, 7.068, 23.999], [8.7, 2.676, 14.537], [6.901, 0.862, 18.192], [5.225, 9.461, 21.99], [5.217, 1.49, 22.186], [6.933, 5.074, 20.359], [8.72, 8.214, 23.572], [6.966, 5.626, 22.473], [3.512, 2.985, 20.139], [8.822, 10.475, 18.344], [3.466, 0.377, 22.469], [6.957, 4.259, 23.949], [1.723, 9.462, 21.985], [8.001, 7.537, 19.408], [5.214, 2.965, 23.574], [6.842, 10.294, 20.129], [10.444, 0.329, 20.317], [5.057, 9.232, 19.808], [8.708, 4.213, 21.991], [6.971, 7.067, 24.0], [1.714, 4.212, 21.989], [8.897, 9.19, 19.951], [10.459, 4.259, 23.945], [3.462, 4.262, 23.946], [0.574, 8.792, 17.681], [10.204, 8.608, 16.119], [2.154, 1.509, 12.038], [4.567, 4.956, 17.959], [4.686, 4.424, 15.864], [3.599, 6.696, 18.288], [6.533, 9.039, 17.607], [8.365, 1.954, 16.943], [10.416, 4.492, 15.335], [3.125, 8.147, 19.52], [4.062, 2.946, 14.75], [7.97, 1.013, 15.066], [6.506, 6.699, 14.265], [9.697, 4.254, 13.506], [5.388, 7.289, 19.025], [6.054, 6.358, 16.451], [4.677, 5.59, 14.378], [5.73, 8.617, 14.745], [8.671, 7.56, 16.477], [9.321, 10.211, 15.332], [0.899, 7.756, 15.031], [2.709, 5.105, 15.859], [1.608, 0.473, 18.426], [2.498, 6.491, 14.084], [6.421, 0.623, 16.137], [6.414, 3.724, 16.033], [7.148, 7.187, 17.723]]}, "structure_after_r2SCAN": {"cell_angstrom": [10.5, 10.5, 29.0], "elements": "O Si O O Si O O O Si O O O Si Si O O Si O O Si Si Si O O O O O O O Si Si O O Si O Si Si O Si O O O O O O O Si O O Si O Si O Si O Si O O O Si O O O Si O O Si Si O O O O O O Hf O O Hf O Hf O Hf O O Hf O O O O O O Hf O O Hf Hf O O Hf O Hf O O O O O O Hf Hf Hf O Hf O Hf Hf O Hf O O O O Hf O O O Hf Hf O O Hf O O O Hf O O Hf O O O Hf O O O Ta O O Ta Ta O O O O O Ta Lu Ta O O O O O O O O O Lu O O Ta", "tags": "11101001111001111000000001101101110011010000100011111010011010010000101122212222121121212211212111112211211111222112112211221221122212111222122111111111111111111111111111", "positions_angstrom": [[2.876, 7.214, 12.126], [3.005, 1.764, 15.354], [5.968, 6.154, 8.88], [5.727, 4.44, 7.088], [7.005, 8.282, 11.496], [9.86, 3.636, 5.688], [4.069, 10.345, 7.427], [7.608, 7.777, 10.087], [0.539, 1.387, 11.723], [6.829, 3.747, 9.374], [0.052, 7.684, 11.767], [3.89, 1.062, 5.084], [5.192, 7.603, 5.872], [6.267, 0.682, 11.822], [0.778, 5.633, 10.157], [3.194, 5.772, 8.903], [1.697, 6.409, 9.043], [2.062, 2.992, 5.437], [9.553, 6.292, 5.846], [6.739, 4.906, 8.246], [4.602, 10.347, 5.881], [10.162, 10.208, 6.314], [0.714, 2.523, 7.624], [4.682, 3.587, 5.0], [3.867, 2.398, 7.343], [-0.036, 10.434, 12.248], [4.74, 1.207, 11.901], [0.279, 1.008, 5.517], [8.705, 2.027, 8.777], [8.507, 8.654, 9.101], [3.622, 2.554, 5.723], [1.889, 7.899, 9.682], [7.224, 1.634, 10.932], [9.738, 9.096, 11.66], [6.201, 0.14, 6.049], [4.479, 6.776, 8.716], [3.073, 8.137, 10.83], [0.435, 1.527, 10.113], [4.22, 1.172, 8.369], [3.31, 1.172, 9.675], [7.399, 4.626, 5.112], [4.439, 8.884, 5.174], [8.222, 4.952, 7.559], [5.248, 6.187, 5.078], [5.833, 1.397, 8.765], [1.017, 6.368, 7.554], [5.783, 4.693, 5.495], [9.318, 7.638, 8.182], [0.803, 5.364, 12.92], [0.123, 6.076, 11.568], [3.069, 9.67, 11.325], [3.336, 0.746, 11.246], [8.33, 8.766, 12.413], [8.778, 4.847, 6.012], [6.205, 9.678, 11.266], [7.301, 9.563, 6.552], [8.658, 9.953, 5.773], [10.307, 2.649, 12.435], [6.226, 7.088, 12.136], [10.303, 7.266, 6.938], [6.944, 0.67, 13.309], [10.142, 0.188, 7.868], [4.367, 7.405, 7.243], [7.173, 2.162, 9.38], [7.586, 9.566, 8.154], [0.325, 8.695, 6.284], [10.347, 1.604, 8.636], [0.586, 2.57, 6.009], [9.203, 5.276, 11.798], [6.732, 8.081, 6.149], [9.464, 9.49, 10.111], [4.401, 7.864, 9.918], [8.452, 9.254, 21.697], [4.953, 6.532, 21.897], [1.453, 8.006, 23.282], [1.238, 2.705, 18.378], [3.194, 1.61, 23.706], [10.199, 0.169, 22.176], [4.946, 4.002, 21.7], [10.199, 5.418, 22.183], [8.021, 5.01, 14.222], [4.955, 8.005, 23.287], [1.652, 5.44, 18.0], [4.536, -0.019, 17.982], [6.7, 0.168, 22.184], [-0.258, 4.966, 20.052], [6.698, 1.607, 23.711], [8.588, 2.287, 19.43], [10.203, 9.301, 23.65], [1.45, 6.531, 21.894], [1.42, 2.167, 15.426], [8.501, 4.245, 19.422], [1.449, 1.282, 21.89], [3.37, 0.207, 15.235], [8.447, 2.754, 23.287], [1.248, 9.192, 19.454], [3.192, -0.154, 20.065], [3.284, 5.355, 20.025], [8.203, 3.906, 16.056], [7.743, 5.125, 17.677], [1.447, 2.753, 23.284], [6.706, 9.301, 23.66], [9.722, 3.565, 17.488], [3.488, 2.398, 16.835], [3.202, 6.861, 23.706], [3.462, 7.67, 16.469], [5.798, 2.348, 18.743], [4.96, 3.952, 19.531], [9.876, 1.421, 18.26], [4.73, 9.378, 15.932], [10.199, 1.606, 23.707], [3.2, 5.418, 22.181], [8.452, 6.532, 21.896], [3.004, 1.335, 18.534], [1.622, 4.227, 19.653], [8.449, 1.284, 21.894], [1.11, 3.839, 16.502], [-0.208, 8.004, 19.972], [3.205, 9.304, 23.658], [10.204, 6.859, 23.711], [8.604, 2.556, 14.375], [6.66, 0.712, 17.977], [4.958, 9.252, 21.701], [4.95, 1.28, 21.897], [6.676, 4.887, 20.082], [8.454, 8.005, 23.284], [6.7, 5.417, 22.185], [3.252, 2.801, 19.857], [8.568, 10.283, 18.068], [3.2, 0.168, 22.18], [6.69, 4.05, 23.661], [1.456, 9.253, 21.697], [7.7, 7.36, 19.182], [4.947, 2.756, 23.286], [6.577, 10.135, 19.872], [10.193, 0.134, 20.029], [4.818, 9.037, 19.469], [8.441, 4.004, 21.703], [6.704, 6.858, 23.712], [1.447, 4.002, 21.7], [8.652, 8.994, 19.674], [10.192, 4.05, 23.657], [3.196, 4.053, 23.658], [0.294, 8.589, 17.498], [9.936, 8.443, 15.923], [2.127, 1.47, 12.048], [4.321, 4.748, 17.696], [4.52, 4.244, 15.615], [3.341, 6.498, 17.924], [6.189, 8.852, 17.474], [8.159, 1.811, 16.754], [10.25, 4.446, 15.159], [2.868, 7.973, 19.122], [3.879, 2.809, 14.465], [7.853, 0.895, 14.919], [6.352, 6.529, 14.065], [9.589, 4.188, 13.342], [5.096, 7.047, 18.744], [5.806, 6.104, 16.228], [4.518, 5.424, 14.135], [5.604, 8.454, 14.573], [8.338, 7.441, 16.228], [9.206, 10.098, 15.168], [0.636, 7.61, 14.85], [2.565, 4.971, 15.681], [1.352, 0.292, 18.126], [2.399, 6.453, 13.999], [6.264, 0.426, 15.938], [6.234, 3.495, 15.8], [6.87, 6.988, 17.496]]}, "run_times": ["melt and quench of 2 cells with the learned potential PET-MAD, 64 runs (170 atoms): 3,289 to 6,056 s each on 4 vCPUs (AMD EPYC, Intel Xeon).", "r²SCAN relaxation, 127 runs (170 atoms): 133 to 1,243 s each on 16 vCPUs (AMD EPYC, Intel Xeon).", "HSE06 single point, 4 runs (170 atoms): 658 to 1,104 s each on 16 vCPUs (AMD EPYC, Intel Xeon)."]}